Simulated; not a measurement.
{"formula": "Zr3Ir2CuAl3", "space_group": "P-62m", "property": "electric field gradients and quadrupole couplings", "method": {"name": "r²SCAN", "program": "dft", "known_error": "These runs use's own PAW data, which differ from the ground state's."}, "notes": ["The gradients are for atoms at rest. Vzz is the tensor's principal value of largest size. A coupling is the size of eQVzz/h, for the isotope's tabulated quadrupole moment Q (Stone, IAEA, INDC(NDS)-0833, 2021).", "Spin–orbit coupling is left out, which can move the gradients at and beside Ir. In our tests it moved some heavy elements' by next to nothing, and Bi's in Bi₂Se₃ by over half."], "caution": "Some of these results are doubtful; see the notes after them.", "values": {"sites": {"Zr": {"Vzz_1e21_V_per_m2": 7.79, "asymmetry": 0.07, "isotope": "91Zr", "quadrupole_coupling_size_MHz": 33.2, "highest_NQR_line_MHz": 9.94}, "Ir": {"Vzz_1e21_V_per_m2": 44.3, "asymmetry": 0.0, "Vzz_axis": "along c", "isotope": "191Ir", "quadrupole_coupling_size_MHz": 874, "highest_NQR_line_MHz": 437}, "Cu": {"Vzz_1e21_V_per_m2": 3.5, "asymmetry": 0.0, "isotope": "63Cu", "quadrupole_coupling_size_MHz": 18.6, "highest_NQR_line_MHz": 9.31}, "Al": {"Vzz_1e21_V_per_m2": 1.54, "asymmetry": 0.93, "isotope": "27Al", "quadrupole_coupling_size_MHz": 5.47, "highest_NQR_line_MHz": 1.46}}}, "structure": {"cell": {"a": 7.158, "c": 3.465}, "sites": [["Zr", "3f", 0.4053, 0, 0], ["Ir", "2d", "1/3", "2/3", 0.5], ["Cu", "1a", 0, 0, 0], ["Al", "3g", 0.7466, 0, 0.5]], "relaxed_in": "r²SCAN", "starting_structure": "a calculated one from the Open Quantum Materials Database"}, "ground_state": {"method": "r²SCAN", "program": "dft", "energy_above_hull_meV_per_atom": 43, "magnetic_order": "none"}, "notes_on_the_results": {"notes": ["By Löwdin's projections in the DFT code, Ir's d orbitals hold 8.04 electrons, and dxy + dx²−y² − (dxz + dyz)/2 − dz² is +0.03, with z along the axis of Vzz. These counts move charge from anions to cations, so they compare only between sites with like neighbours, and to about 0.03 electron. A positive imbalance makes Vzz more positive, but uneven p orbitals, which aren't counted, often outweigh it.", "The gradient at Ir is less sure than the known error says.", "At Zr, Cu and Al, a coarser mesh of k-points may change the gradient by up to a quarter, or by 0.04 × 10²¹ V/m² where it is small.", "Where the asymmetry is near 1, Vzz's sign and axis say little."]}, "run_times": {"this_property": ["r²SCAN single point with electric field gradients (9 atoms, 3,456 k-points): 88 s on 4 vCPUs (Intel Xeon).", "r²SCAN single point with electric field gradients on a coarser k-mesh as a check (9 atoms, 1,458 k-points): 87 s on 4 vCPUs (Intel Xeon).", "r²SCAN single point (9 atoms, 686 k-points): 27 s on 4 vCPUs (AMD EPYC).", "Together these used 13 vCPU-minutes."]}}